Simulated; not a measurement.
{"formula": "Ti2C", "space_group": "Fd-3m", "property": "dilute substitutional solute", "of": {"solute": "B", "on_the_site_of": "C"}, "method": {"name": "r²SCAN supercell, relaxed in a fixed cell and corrected for its strain", "program": "dft", "known_error": "In pure non-magnetic metals, plain r²SCAN missed 22 measured heats of solution by 0.13 eV on average and up to 0.5, 32 changes of volume by 0.6 Å³ and up to 3.8, with transition metals' the worst, and 18 bindings with a vacancy by 0.07 eV and up to 0.2, and all three heats at saturation were 0.3 to 0.7 eV too high; no compound was checked."}, "notes": ["One atom of B took the place of one of C in a supercell of 72 atoms that repeats every 10.6 Å, and the atoms were relaxed in the fixed cell."], "structure": {"origin_choice": 2, "cell": {"a": 8.621}, "sites": [["Ti", "32e", 0.2437, 0.2437, 0.2437], ["C", "16c", 0, 0, 0]], "relaxed_in": "r²SCAN", "starting_structure": "a calculated one from the Materials Project"}, "values": {"replaces": "C", "heat_of_solution_from_its_element_eV": -0.88, "chemical_potential_of_the_replaced_atom_for_that_heat_from_its_element_eV": -2.26, "heat_of_solution_at_saturation_eV": 0.9, "change_of_volume_Å3_per_solute_atom": 2.4, "strongest_binding_with_a_neighbouring_vacancy_that_is_not_rare_at_that_chemical_potential_eV": 0.09, "that_vacancy_is_of": "C"}, "ground_state": {"method": "r²SCAN", "program": "dft", "energy_above_hull_meV_per_atom": 5, "magnetic_order": "none"}, "notes_on_the_results": {"notes": ["Its heat of solution on C is −0.88 eV, counted from α-rhombohedral B (space group R-3m), so dissolving it gives off heat. That is for the growth of the host that favours the solute most, with a chemical potential, counted from the element at 0 K, of −2.26 eV for C, in equilibrium with elemental Ti and solid Ti₃C₂ from Alexandria. At saturation the heat on C is 0.90 eV, with chemical potentials, counted from the elements at 0 K, of −1.79 eV for B and −2.26 eV for C, in equilibrium with elemental Ti, solid Ti₃C₂ from Alexandria and solid TiB from the Materials Project. That heat depends on how stable solid Ti₃C₂ really is, for which only a predicted structure was used. The higher the heat at saturation, the less dissolves there. The other elements' sites weren't calculated, and may be cheaper.", "Relaxing moves the nearest atoms: 6 Ti by 0.05 Å outwards. The B stays on the site, and as nearest neighbours has 6 Ti at 2.15 Å. By the cell's stress and the host's bulk modulus, each atom of B would swell the crystal by 2.4 Å³, or 18% of a mean atom's volume. This state has no moments, and no run started with one on the solute.", "Its binding energy with a vacancy of C at 3.05 Å is 0.09 eV, so they attract. There the B, which is on C, moves 0.05 Å towards the empty site. With other neighbours it is −0.01 eV for Ti at 2.10 Å. Each is counted from the solute and the vacancy in cells of their own, with every cell corrected for its strain. A lone vacancy takes 1.00 eV on C and 5.01 eV on Ti, in the growth for which the heat of solution is given. A kind that takes over 0.3 eV more than the cheapest is rare, and its binding doesn't count.", "No site between the atoms was calculated. Each cell was relaxed again after the B, or a lone vacancy's neighbour, had been pushed 0.3 Å off its place, so that no symmetry could hold it. That gained no more than 0.02 eV. A lower form may still have been missed. Zero-point motion and the entropy of vibrations are left out."]}, "run_times": {"this_property": ["Choice of a supercell: 3 s on 16 vCPUs (AMD EPYC).", "r²SCAN single point, 3 runs (12 atoms, 1,080 k-points): 50 to 64 s each on 4 vCPUs (AMD EPYC), summing to 2.7 min.", "r²SCAN single point, 10 runs: from 2.0 min (72 atoms, 3×3×3 k-mesh, spin-polarised) to 5.8 min (71 atoms, 180 k-points) on 16 vCPUs (AMD EPYC), summing to 39 min.", "r²SCAN relaxation in a fixed cell, 15 runs (3×3×3 k-mesh): from 44 s (72 atoms, 4 steps) to 2.4 min (71 atoms, 5 steps) on 16 vCPUs (AMD EPYC), summing to 23 min.", "Together these used 17 vCPU-hours.", "Its runs, timed or not, include those on the perfect crystal, but not any shared ones behind its elements' energies and its competing phases."]}}